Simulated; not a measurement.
{"step": "RuCl4* + H* → RuCl3* + HCl*", "face": "CsCl-type RuSi(110)", "about": "Part of a network of reactions for the thermal atomic layer deposition of RuSi on itself. The slab was cut from the crystal at rev-vdW-DF2's lattice (a = 2.931 Å), and is 6.3 Å thick, with its lowest 50% of atoms held and Ru and Si outermost. In rev-vdW-DF2 it had the lowest surface energy of 8 endings of 5 low-index faces that aren't polar, each in its smallest cell, at chemical potentials midway between those of the film's equilibria with its two neighbouring solids. In rev-vdW-DF2's tests of this slab with Cl, CO and an adatom, a finer k-mesh than the energies' moved an energy of adsorption by up to 0.03 eV (1.5%), a wider cell (where the site was the same) by 0.02 eV (1.1%), and more held layers by 0.04 eV (2.2%), where the percentages are of those energies' mean size. The film is taken to be this form of the crystal, though it may grow in another, or be amorphous.", "method": "Plane-wave PAW DFT in our DFT code. rev-vdW-DF2 made the structures and vibrations, from starts that learned potentials proposed, and r²SCAN+rVV10, optB88-vdW and RPBE are single points on those structures. optB88-vdW is close kin to rev-vdW-DF2, so their agreement shows little, and RPBE has no dispersion, so it binds large fragments too weakly. A star marks what is adsorbed. Each fragment is alone in its cell on a clean face, where a film that grows is crowded and rough. Energies are electronic, with no zero-point energy unless they say so. The slab is Ru32Si32, with its lowest 32 atoms held, in a cell of 0.97 nm² by 22.5 Å, with a dipole correction. Its k-mesh is 2×2 shifted for structures and 3×3 for energies, which are extrapolated from a Gaussian smearing of 0.2 eV. Each energy had a search for lower electronic states. rev-vdW-DF2's also tested for a magnet, and the other methods have spin only where it found one. Wavenumbers are with the slab held still, so by the reduced mass the stretch of a bond to one of its atoms is too low, by up to about half where that atom is much the lighter. Reactants and products are each at their lowest found, and apart, from runs that aren't among those timed here. For a metal complex that any cycle doses, a whole silane, H2, O2, O3 and N2O, that is only among the forms in which it lands from the gas. Atoms count as bonded within 1.22 times the sum of their covalent radii plus 0.1 Å, and hollows of different stacking aren't told apart.", "search": "The learned potential PET-MAD began 18 scans and 40 guesses with the bonds half made, and refined the lowest, which it also tried at 24 other places. Another learned potential climbed from 32 copies of the lowest tops. DFT tried 3 of the lowest paths, and a lower one may exist. Moves between sites and conformers are taken to be faster than the step. One calculator jumped between all these structures, which is the likely cause of any warning on its trajectory's energy.", "known_errors": ["Against 15 barriers of small molecules on Ru, Rh, Ir and NiAl, derived from measurements (three are those of functionals that match molecular beams, one of them RPBE), the mean absolute error was 0.41 eV (46% of the mean size) in rev-vdW-DF2, 0.50 (55%) in r²SCAN+rVV10, 0.35 (39%) in optB88-vdW and 0.16 (18%) in RPBE. On average rev-vdW-DF2 put the 7 from the gas 0.56 eV (77%) too low, the 5 splittings on the surface 0.29 eV (31%) too low and the 3 recombinations 0.28 eV (22%) too high. In rev-vdW-DF2, 29 differences between them of over 0.2 eV (0.87 on average) were 58% off, and 86% had the right sign. So rev-vdW-DF2 missed our pass mark (0.2 eV and 25%, with differences under 50% off and 85% right in sign). RPBE met it. Trends between faces are barely tested. No measured case had a halogen, a precursor or a large ligand, or was on Mo or a silicide.", "In all 26 whole reactions that were checked against tabulated enthalpies (of metal halides, carbonyls and RuO₄), all four methods put the way from the gaseous precursor to the film too far uphill, by a mean 1.6 to 1.9 eV a molecule (47% to 57% of the mean size). Their spread doesn't show this error, and how it's shared among the steps is unknown.", "A random 162 steps were searched again on PET-MAD alone, about three times as hard and from another seed. In rev-vdW-DF2 its top was over 0.1 eV lower (about 14% of a typical barrier) in 24, and that much higher in 11. Only 10 of the lower ones were converged saddles that lead to the products, and those were at most 0.5 eV lower.", "As a test of the program alone, VASP made r²SCAN+rVV10 single points on the same structures for 1099 steps of smaller fragments without spin. Its barriers differed from our DFT code's by a mean 0.004 eV (0.6% of their mean size), and by at most 0.03."], "outcome": "On the lowest proposed path DFT couldn't converge this step's saddle, so the barrier is only an estimate, which may be too high or too low. The top is no stationary point: DFT relaxed it with its reacting coordinates held where PET-MAD's path was highest, and with springs on any other bond within the adsorbate that was about to part. ", "reaction_energy_eV": {"rev-vdW-DF2": 0.75, "r²SCAN+rVV10": 0.82, "optB88-vdW": 0.74, "RPBE": 0.3, "range": "0.52 eV, 80% of their mean size (0.08 eV without RPBE)", "signs": "agree"}, "in_rev-vdW-DF2": {"apart": {"RuCl4*": "Ru to 2 Ru and 1 Si; Cl to 1 Ru (×4)", "H*": "H to 1 Ru", "RuCl3*": "Ru to 2 Ru and 2 Si; Cl to 1 Ru (×2)", "HCl*": "Cl to 1 Ru"}, "at_the_top": {"bonds_to_the_slab_Å": {"Ru1–Si(s)": [2.23, 2.46], "Ru1–Ru(s)": [2.87, 2.9], "Cl3–Ru(s)": [2.48], "Cl4–Ru(s)": [2.56], "Cl5–Ru(s)": [2.47]}, "own_bonds_Å": {"Ru1–Cl3": 2.65, "Ru1–Cl4": 2.4, "Ru1–Cl5": 2.36, "Cl2–H6": 1.33}, "bader_charge_e": -1.46, "bader_charges_e": {"Ru1": -0.06, "Cl2": -0.34, "Cl3": -0.45, "Cl4": -0.44, "Cl5": -0.41, "H6": 0.24}, "work_function_eV": {"clean": 5.14, "with_it": 5.77}, "d_band_centre_of_the_bonded_atoms_when_clean_eV": -1.33, "largest_move_of_a_slab_atom_Å": 0.24, "wavenumbers_cm-1": "37i 24 62 67 85 87 109 137 153 174 187 209 217 224 254 296 350 2249", "structure_Å": "Ru1 0.00 0.00 1.75; Cl2 2.94 0.76 3.48; Cl3 -2.44 -0.87 2.30; Cl4 0.59 -2.26 2.31; Cl5 -1.03 2.04 2.34; H6 2.21 0.35 2.45; Si(s) -0.64 -0.82 -0.23; Si(s) 1.13 1.50 0.16; Ru(s) -1.45 1.68 -0.07; Ru(s) 2.04 -0.80 -0.15; Ru(s) -3.14 -0.78 -0.07; Ru(s) 0.33 -3.17 -0.06"}}, "run_times": ["a search for a fragment's poses with the learned potential PET-MAD (69 atoms): 687 s on 16 vCPUs (AMD EPYC).", "a search for a step's saddles with the learned potential PET-MAD (70 atoms): 1,722 s on 16 vCPUs (AMD EPYC).", "rev-vdW-DF2 search for a saddle and its ends in our DFT code, with the learned potential PET-MAD choosing the steps (70 atoms): 1,496 s on 16 vCPUs (AMD EPYC).", "rev-vdW-DF2 relaxation of a slab in our DFT code (64 atoms): 22 s on 16 vCPUs (AMD EPYC).", "rev-vdW-DF2 single point on a slab in our DFT code, with a search for lower electronic states, 3 runs (64 to 70 atoms): 13 to 298 s each on 16 vCPUs (AMD EPYC).", "r²SCAN+rVV10 single point on a slab in our DFT code, with a search for lower electronic states, 2 runs (64 to 70 atoms): 57 to 440 s each on 16 vCPUs (AMD EPYC).", "optB88-vdW single point on a slab in our DFT code, with a search for lower electronic states, 2 runs (64 to 70 atoms): 25 to 46 s each on 16 vCPUs (AMD EPYC).", "RPBE single point on a slab in our DFT code, with a search for lower electronic states, 2 runs (64 to 70 atoms): 15 to 39 s each on 16 vCPUs (AMD EPYC).", "searches for saddles and their ends with a learned potential, and not DFT (70 atoms): 35 s on one shared H100.", "rev-vdW-DF2 force constants of an adsorbate by finite differences in our DFT code (70 atoms): 431 s on 16 vCPUs (AMD EPYC)."]}